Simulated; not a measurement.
{"formula": "K2Sm2USe6", "space_group": "C2/m", "property": "magnetic ground state among collinear orders", "method": {"name": "r²SCAN+rVV10", "program": "our DFT code", "known_error": "On compounds of Ce, Yb and the actinides in our tests, it told rightly whether a magnet has a net moment or is an antiferromagnet in 29 of 41, and gave moments to 30 of 43 that have no magnetic order. Its competing phases and elements may have used any of our builds. Put on one zero, their energies agreed within 0.13 meV per atom in nine of ten, but about one magnetic run in fifty ended in another state."}, "notes": ["The moments are spins alone, and a site's is that within a sphere whose radius is about 0.4 of its atom's shortest bond.", "A label such as Se1 counts that element's sites, in the structure's order.", "The values with spin–orbit coupling rest on a further run, with no atom moved and the spins started along c. All the others leave it out. That run, and the one without it on the same k-points, are VASP's in r²SCAN, since our DFT code can't add it with our PAW files that hold 4f electrons in the core. VASP's hold them there too. A small change in an actinide's spin doesn't show that the coupling matters little.", "Sm is calculated as trivalent, with its 4f electrons held in the core, so their moment and levels are left out. Its PAW file is pslibrary's, regenerated with an added f projector that was set by agreement with VASP.", "Sm's empty 4f level may really lie below the conduction band, and narrow the gap.", "A partly filled 5f shell has several states in r²SCAN, and a calculation can end in one that is up to 0.1 eV per atom above the lowest, with another gap and another ranking of the magnetic orders.", "The moments on uranium are the spins alone, without the orbital moment, which opposes the spin and is usually as large or larger. The real moments on uranium, and their order, may be quite different, or they may vanish.", "The fillings of the 5f orbitals in these states weren't compared, so some of the difference between them may not be a coupling of the spins.", "r²SCAN puts the filled 5f levels of uranium too high and the empty ones too low, so the real gap may be much wider than r²SCAN's.", "The ground state's values with spin–orbit coupling are our DFT code's without it, plus the changes that VASP finds in r²SCAN, since our DFT code can't add it with our PAW files that hold 4f electrons in the core."], "caution": "Some of these results are doubtful; see the notes after them.", "values": {"magnetic_order_without_4f_moments": "antiferromagnetic", "kind_of_order_is_decided_in_this_method": true, "net_moment_without_4f_moments_μB_per_formula_unit": 0.0, "site_moments_without_4f_moments_μB": {"U": [1.99, -1.99], "Se1": [0.03, -0.03]}, "with_spin_orbit": {"sizes_of_spin_moments_without_4f_moments_μB": {"U": 1.88}}, "without_it_on_the_same_k_points": {"sizes_of_spin_moments_without_4f_moments_μB": {"U": 1.98}}, "list_of_orders": [{"order": "the ground state's order (spins opposed in half of the U–U pairs at 7.27 Å, all at 7.29 Å and all at 8.05 Å)", "energy_meV_per_magnetic_atom": -49}, {"order": "spins opposed in all of the U–U pairs at 7.27 Å, none at 7.29 Å and all at 8.05 Å", "energy_meV_per_magnetic_atom": -0.5}, {"order": "spins opposed in all of the U–U pairs at 7.27 Å, none at 7.29 Å and none at 8.05 Å", "energy_meV_per_magnetic_atom": -0.5}, {"order": "spins opposed in half of the U–U pairs at 7.27 Å, all at 7.29 Å and none at 8.05 Å", "energy_meV_per_magnetic_atom": -0.3}, {"order": "parallel spins", "energy_meV_per_magnetic_atom": 0}]}, "structure": {"cell": {"a": 7.295, "b": 12.627, "c": 8.032, "beta": 107.9}, "sites": [["K", "4g", 0, 0.169, 0], ["Sm", "4h", 0, 0.3334, 0.5], ["U", "2c", 0, 0, 0.5], ["Se", "4i", 0.2548, 0, 0.2941], ["Se", "8j", 0.2326, 0.1635, 0.7068]], "relaxed_in": "r²SCAN+rVV10", "starting_structure": "a calculated one from the Alexandria database"}, "ground_state": {"method": "r²SCAN+rVV10", "program": "our DFT code", "energy_above_hull_meV_per_atom": 15}, "notes_on_the_results": {"notes": ["By their coarse meshes of k-points, the list's energies can be several meV off.", "Spins are opposed in 2/3 of the U–U pairs at 7.29 Å and in all at 8.03 Å. The spins form alternating (1 1 −1) layers, 5.5 Å apart. With its spins parallel, the net moment is 2.00 μB per formula unit, which counts the spin outside the spheres too.", "This is the lowest state found from seven collinear starts. The list's distances and energies, per U, are from rougher runs with fewer k-points, on the structure relaxed from parallel spins. With the two compared states relaxed and with the full k-points, this state lies 53 meV per U below parallel spins. The list leaves out further states, from 0.0 up.", "In its magnetic order, a distortion strains the crystal by up to 0.2%, which is averaged out in the structure that is given."]}}